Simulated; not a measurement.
{"formula": "Y3Al5O12", "space_group": "Ia-3d", "property": "point defect", "of": {"defect": "Mg on Al's site", "site": ["Al", "16a", 0, 0, 0]}, "method": {"name": "r²SCAN supercell at one k-point, searched from several starting structures in PBEsol, corrected for its size, and set against HSE06's band edges, with the energies of the states that are stable or nearly so from a larger supercell of 160 atoms", "program": "VASP 6.6.1, with our DFT code for the band edges and the permittivity, and pydefect 0.10.1 for the correction", "known_error": "Twenty-four acceptors' levels were 0.26 eV from measured ones on average, and mostly too deep, and localised holes were up to 0.8 eV too deep; formation energies were 0.5 eV off for Schottky and Frenkel pairs, nearly all in halides, and a like calculation of neutral oxygen vacancies was 0.8 eV off; those tests had no larger supercell, with which 21 acceptors' error fell from 0.22 to 0.16 eV."}, "notes": ["The remaining notes are on the crystal's structure and ground state.", "The gap in r²SCAN is typically 20 to 30% too narrow, by our tests."], "caution": "Some of these results are doubtful; see the notes after them.", "values": {"host_band_gap_eV": 6.25, "stable_charges": [1, 0, -1], "transition_levels": [{"charges": "+1/0", "above_valence_band_eV": null, "below_conduction_band_eV": null}, {"charges": "0/-1", "above_valence_band_eV": 1.17, "below_conduction_band_eV": 5.09, "kind": "hole localised at the defect"}], "formation_energy_with_fermi_level_at_valence_band_top_eV": {"+1": 1.66, "0": 1.88, "-1": 3.05}, "formation_energy_with_fermi_level_in_mid_gap_eV": -0.08, "growth_for_these_energies": {"favours_the_defect": "most", "chemical_potentials_from_elements_at_0_K_eV": {"Mg": -4.85, "Al": -6.83}, "in_equilibrium_with": ["O₂ gas at 1000 K and 1 bar", "solid YAlO₃ from the Materials Project", "solid MgO from the Materials Project"]}, "unpaired_electrons": {"+1": 0, "0": 1, "-1": 0}, "capture_of_a_carrier": {"charge_before": 0, "captures": "electron", "zero_phonon_line_eV": 5.09, "relaxation_energy_eV": 1.16, "mean_phonon_energy_meV": 63, "huang_rhys_factor": 18.4, "classical_barrier_to_nonradiative_capture_eV": 3.33, "emission_peak_if_radiative_eV": 3.93, "emission_width_at_300_K_eV": 0.69}}, "structure": {"cell": {"a": 12.01}, "sites": [["Y", "24c", 0.125, 0, 0.25], ["Al", "16a", 0, 0, 0], ["Al", "24d", 0.375, 0, 0.25], ["O", "96h", 0.0307, 0.0504, 0.6489]], "relaxed_in": "r²SCAN", "starting_structure": "a measured one from the Crystallography Open Database"}, "ground_state": {"method": "r²SCAN", "program": "our DFT code", "energy_above_hull_meV_per_atom": 0, "magnetic_order": "none"}, "notes_on_the_results": {"notes": ["Charges from +1 to −1 were calculated, in a supercell of 80 atoms whose images lie 10.4 Å apart. There, at one mean-value k-point, away from Γ, VASP relaxed 33 defect structures with PBEsol, and then, with r²SCAN, the best at each charge that the defect held. A relaxation stops, often at its first step in the second functional, once it is predicted to gain under 4 meV more in the first or 8 meV in the second, and that gain is counted. One that runs out of steps may have up to 50 meV left. The size correction (after Kumagai and Oba) uses a static permittivity of 11.1. Each of two sites of Al had its own search through the charges. The numbers here are for the site Al1, on which the defect costs least in r²SCAN, to within 0.05 eV, at a charge of 0.", "Aligned by the mean electrostatic potential, HSE06's valence-band top lies 0.84 eV below r²SCAN's, and its conduction-band bottom 0.31 eV above r²SCAN's, whose gap is 5.11 eV with the supercell's settings. Unless it is said below, a deep level stays put while those edges move, so its depth changes by that edge's shift.", "With r²SCAN, VASP also relaxed the states that are stable or nearly so in a larger supercell, of 160 atoms whose images lie 12.0 Å apart, and corrected them likewise. That changed their energies by −0.02 eV at +1, 0.00 eV at 0 with the hole trapped, −0.01 eV at 0 with the hole trapped in another way and −0.03 eV at −1. The results include those changes, while the structures, the relaxation that follows a capture and any other state's energy are the first cell's. Counting from the valence-band top, the first cell alone gave (+1/0) unsettled at 0.21 eV; (0/−1) at 1.19 eV.", "The level (+1/0) isn't settled, since if the localised hole comes out too deep, it comes out too near the valence band. The crossing (+1/−1) doesn't depend on that, and lies 0.69 eV above the valence-band top. At the level (0/−1) the hole is localised on a single O (one with 1 Al, 1 Mg and 2 Y neighbours). Its energy is taken from the orbital that it empties, in the distorted cell with that orbital filled, since r²SCAN would spread it out, and moves with the valence-band top from r²SCAN to HSE06.", "At a charge of −1, it has 6 O at 2.05 Å, where Al had 6 O at 1.92 Å. At a charge of +1, it has 6 O at 1.93 to 2.11 Å, where Al had 6 O at 1.92 Å, and lies 0.3 Å off the site, and one O atom has moved 1.0 Å off its site. At a charge of 0 the defect has the localised hole. 66% of its orbital is on one O, with 9% on another O nearby. The first O's bond to Al, of 1.74 Å, lengthens by 0.06 Å, its bond to Mg, of 2.05 Å, lengthens by 0.17 Å, and its 2 bonds to Y, of 2.27 to 2.35 Å, lengthen by between 0.08 and 0.16 Å.", "At a charge of 0 the defect can capture an electron from the conduction-band bottom, which frees 5.09 eV. The atoms then move, by 2.0 amu^½ Å in mass-weighted distance, and give 1.16 eV to phonons, so the emission peaks at 3.93 eV. Of that relaxation, 0.38 eV is the correction for the cell's size, mostly for the ions' polarisation beyond it. The motion and its forces are only those within the cell. By the forces that set off that motion, the phonons' mean energy is 63 meV, and so the Huang–Rhys factor is 18. That makes the band 0.64 eV wide at half its height in the cold, and 0.69 eV at 300 K. The two states' parabolas cross 3.3 eV up, which is the classical barrier to capture without light. Any error in HSE06's gap passes into these energies. Stiff modes rule the phonons' mean energy, so the Huang–Rhys factor is a lower bound. The electron is taken from its band's edge, though by this method it first traps itself in this crystal, by perhaps 0.25 eV, which would lower the zero-phonon line by as much. In our tests in GaN, this method's emission peaks were 0.15 to 0.9 eV too low.", "The levels on the other site are only for information, and are from r²SCAN's energies in the first supercell, counted from HSE06's valence-band top. On Al2 it costs 0.40 eV more in mid-gap, and has (+2/0) unsettled at 0.48 eV; (0/−1) at 1.36 eV.", "By this method a hole also traps itself in the perfect crystal, by 0.69 eV, so no more than the rest of its depth binds it to the defect.", "These numbers aren't settled, and are only for information. Counted from the valence-band top, the runs put the level (+1/0) at 0.22 eV.", "O₂ is taken as no richer than at 1000 K and 1 bar, and all else is at 0 K. With the Fermi level less than 3.21 eV below the conduction-band bottom its energy is below zero, so it would form until it had pushed the Fermi level back.", "The charge 0 may not be stable, since its hole moves with a band edge that may lie far beyond HSE06's. This Mg has no valence electron left to give once the defect's charge is −1, so at +1 the further holes are on the host's atoms, some of which may have formed a new bond. Only the nearest neighbours are listed, so longer bonds may be left out. An element's sites are numbered in the order in which the structure lists them. HSE06 often makes so wide a gap too narrow, by a few tenths of an eV or, in the widest, by over 2 eV, so levels may lie further from one edge or both than is given, and one just inside the true gap may be missed. The edges' error also passes into the formation energies of charged states, and of those with a shallow or localised carrier."]}, "run_times": {"this_property": ["Our DFT code, r²SCAN single point (80 atoms, 3×3×3 k-mesh): 9 s on 16 vCPUs (AMD EPYC).", "Our DFT code, HSE06 single point with band energies (80 atoms, 2×2×2 k-mesh, bands at 1 k-point): 2.5 min on 32 vCPUs (AMD EPYC).", "Our DFT code, r²SCAN single point with band energies (80 atoms, 3×3×3 k-mesh, bands at 4 k-points): 14 s on 16 vCPUs (AMD EPYC).", "Our DFT code, r²SCAN DFPT Γ-point phonons, permittivity and Born charges with their ground state (80 atoms, 3×3×3 k-mesh, further k-points of its own for the field's response): 4.8 min on 16 vCPUs (AMD EPYC).", "pydefect, finite-size charge corrections, 45 runs: 2 to 6 s each on 4 vCPUs, summing to 1.7 min.", "Its runs, timed or not, include those on the perfect crystal, and any on an element, but not those behind its hull of competing phases."]}}